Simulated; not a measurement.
{"formula": "Ta2Ru5B2As", "space_group": "P4/mbm", "property": "Mössbauer parameters", "of": {"nucleus": "99Ru"}, "method": {"name": "r²SCAN", "program": "dft", "known_error": "In our tests its isomer shifts missed 11 measured ones by 0.06 mm/s on average, of a range of 1.9."}, "notes": ["The parameters are for atoms at rest. Velocities are for the γ ray of 89.4 keV. The coupling is eQVzz, for the excited level's tabulated quadrupole moment Q of +231 mb (Stone, IAEA, INDC(NDS)-0833, 2021). A site's number counts its element's sites in the structure's order.", "The isomer shift is against Ru metal, from the density at the nucleus by a straight line that is fitted to the measured shifts of 11 sites. Four of those are complex ions, which we calculated in salts of our own choice. We haven't compared this nucleus's calculated couplings with measured ones.", "Spin–orbit coupling is left out, which can move the gradients at and beside Ta. In our tests it moved some heavy elements' by next to nothing, and Bi's in Bi₂Se₃ by over half."], "values": {"sites": {"Ru1": {"isomer_shift_mm_per_s": -0.1, "quadrupole_coupling_mm_per_s": 0.47, "Vzz_1e21_V_per_m2": 6.01, "asymmetry": 0.09, "Vzz_axis": "along c"}, "Ru2": {"isomer_shift_mm_per_s": -0.32, "quadrupole_coupling_mm_per_s": -0.31, "Vzz_1e21_V_per_m2": -4.0, "asymmetry": 0.23, "Vzz_axis": "at right angles to c"}}, "mean_isomer_shift_mm_per_s": -0.27}, "structure": {"cell": {"a": 9.268, "c": 2.96}, "sites": [["Ta", "4g", 0.1755, 0.6755, 0], ["Ru", "2c", 0, 0.5, 0.5], ["Ru", "8j", 0.0693, 0.2129, 0.5], ["B", "4g", 0.376, 0.876, 0], ["As", "2a", 0, 0, 0]], "relaxed_in": "r²SCAN", "starting_structure": "a guess, made by putting other elements into another crystal's structure, and relaxing or resizing it with learned potentials"}, "ground_state": {"method": "r²SCAN", "program": "dft", "energy_above_hull_meV_per_atom": 0, "magnetic_order": "none"}, "notes_on_the_results": {"notes": ["By Löwdin's projections, Ru1's d orbitals hold 7.23 electrons, and dxy + dx²−y² − (dxz + dyz)/2 − dz² is +0.09, with z along the axis of Vzz; Ru2's d orbitals hold 7.35 electrons, and dxy + dx²−y² − (dxz + dyz)/2 − dz² is −0.12, with z along the axis of Vzz. These counts move charge from anions to cations, so they compare only between sites with like neighbours, and to about 0.03 electron. A positive imbalance makes Vzz more positive, but uneven p orbitals, which aren't counted, often outweigh it."]}, "run_times": {"this_property": ["r²SCAN single point with electric field gradients, 2 runs (20 atoms): 20 s (352 k-points) and 21 s (700 k-points) on 16 vCPUs (Intel Xeon).", "r²SCAN single point (20 atoms, 352 k-points): 24 s on 16 vCPUs (Intel Xeon).", "Together these used 17 vCPU-minutes."]}}